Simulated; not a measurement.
{"formula": "Cu2(PO4)(OH)", "space_group": "P2_1/c", "property": "magnetic ground state among collinear orders", "method": {"name": "r²SCAN+U (U = 3 eV on Cu)", "program": "dft", "known_error": "It can choose the wrong order, or give one to a crystal that really has none, and on three antiferromagnets of divalent Cu in our tests, r²SCAN with a U made the strongest coupling 1.3 to 1.9 times the measured one. Its competing phases and elements may have used any of our builds. Put on one zero, their energies agreed within 0.13 meV per atom in nine of ten, but about one magnetic run in fifty ended in another state."}, "notes": ["The moments are spins alone, and a site's is that within a sphere whose radius is about 0.4 of its atom's shortest bond.", "A label such as Cu1 counts that element's sites, in the structure's order.", "In our tests on ten oxides and oxychlorides of divalent Cu, the gap in r²SCAN with a U missed measured ones by 0.4 eV on average, and was from 1.0 too narrow to 0.4 too wide."], "caution": "Some of these results are doubtful; see the notes after them.", "values": {"magnetic_order": "antiferromagnetic", "kind_of_order_is_decided_in_this_method": true, "net_moment_μB_per_formula_unit": 0.0, "site_moments_μB": {"Cu1": [0.75, -0.75], "Cu2": [0.74, -0.74]}, "list_of_orders": [{"order": "the ground state's order (spins opposed in all of the Cu2–Cu2 pairs at 2.92 Å, none at 2.96 Å, all of the Cu1–Cu1 pairs at 3.05 Å, all of the Cu1–Cu2 pairs at 3.39 Å and all at 3.60 Å)", "energy_meV_per_magnetic_atom": -11.8}, {"order": "spins opposed in all of the Cu2–Cu2 pairs at 2.92 Å, none at 2.96 Å, all of the Cu1–Cu1 pairs at 3.05 Å, all of the Cu1–Cu2 pairs at 3.39 Å and none at 3.60 Å", "energy_meV_per_magnetic_atom": -11.3}, {"order": "spins opposed in none of the Cu2–Cu2 pairs at 2.92 Å, none at 2.96 Å, none of the Cu1–Cu1 pairs at 3.05 Å, all of the Cu1–Cu2 pairs at 3.39 Å and none at 3.60 Å", "energy_meV_per_magnetic_atom": -10.8}, {"order": "parallel spins", "energy_meV_per_magnetic_atom": 0}]}, "structure": {"cell": {"a": 5.887, "b": 8.387, "c": 9.98, "beta": 126.25}, "sites": [["Cu", "4e", 0.1493, 0.126, 0.1376], ["Cu", "4e", 0.2513, 0.0018, 0.5018], ["H", "4e", 0.4331, 0.2101, 0.4225], ["P", "4e", 0.2272, 0.7483, 0.2334], ["O", "4e", 0.0675, 0.6161, 0.6027], ["O", "4e", 0.1334, 0.5879, 0.1341], ["O", "4e", 0.1498, 0.7493, 0.8546], ["O", "4e", 0.3748, 0.1034, 0.376], ["O", "4e", 0.4546, 0.2291, 0.6721]], "relaxed_in": "r²SCAN+U (U = 3 eV on Cu)", "starting_structure": "a measured one from the Crystallography Open Database"}, "ground_state": {"method": "r²SCAN+U", "program": "dft", "energy_above_hull_meV_per_atom": 0}, "notes_on_the_results": {"notes": ["By their coarse meshes of k-points, the list's energies can be several meV off.", "Spins are opposed in half of the Cu2–Cu2 pairs at 2.94 Å and in all of the Cu1–Cu1 pairs at 3.06 Å.", "This is the lowest state found from 54 collinear starts. The list's distances and energies, per Cu, are from rougher runs with fewer k-points, on the structure relaxed from parallel spins. With the two compared states relaxed and with the full k-points, this state lies 12.6 meV per Cu below parallel spins. The list leaves out further states, from −10.3 up.", "The electrons with a U may settle in several states, and this is the lowest that a search found in this cell."]}}